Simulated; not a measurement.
{"formula": "CsPdRu2O8", "space_group": "C2/m", "property": "Mössbauer parameters", "of": {"nucleus": "99Ru"}, "method": {"name": "r²SCAN", "program": "dft", "known_error": "In our tests its isomer shifts missed 11 measured ones by 0.06 mm/s on average, of a range of 1.9."}, "notes": ["The parameters are for atoms at rest. Velocities are for the γ ray of 89.4 keV. The coupling is eQVzz, for the excited level's tabulated quadrupole moment Q of +231 mb (Stone, IAEA, INDC(NDS)-0833, 2021).", "The hyperfine field rests on the calculated magnetic order, leaves out its orbital and dipolar parts, which can be as large, and isn't given as a value. In our tests on two oxides, with parallel spins, it was 0.9 and 2.9 times the measured one.", "The isomer shift is against Ru metal, from the density at the nucleus by a straight line that is fitted to the measured shifts of 11 sites. Four of those are complex ions, which we calculated in salts of our own choice. We haven't compared this nucleus's calculated couplings with measured ones.", "The gradients are those of the magnetic state, whose order, uneven filling of the orbitals or slight distortion can give a site a gradient or an asymmetry that the structure's symmetry forbids.", "The gradient at Ru depends on how its open d shell is filled, which spin–orbit coupling, left out here, can change. In our tests on four salts of Fe with nearly degenerate d orbitals, the splittings were mostly 1.6 to 3 times too large.", "The remaining notes are on the crystal's structure and ground state.", "r²SCAN can choose the wrong magnetic order, or give one to a crystal that really has none."], "caution": "The crystal's structure or ground state is in some doubt; see the notes after the results.", "structure": {"cell": {"a": 8.215, "b": 5.928, "c": 8.523, "beta": 102.54}, "sites": [["Cs", "2a", 0, 0, 0], ["Pd", "2c", 0, 0, 0.5], ["Ru", "4i", 0.4078, 0, 0.696], ["O", "4i", 0.247, 0, 0.516], ["O", "4i", 0.3265, 0, 0.8664], ["O", "8j", 0.0236, 0.254, 0.6821]], "relaxed_in": "r²SCAN", "starting_structure": "a calculated one from the Alexandria database"}, "values": {"sites": {"Ru": {"isomer_shift_mm_per_s": 0.46, "quadrupole_coupling_mm_per_s": 0.44, "Vzz_1e21_V_per_m2": 5.66, "asymmetry": 0.65, "Vzz_axis": "at 22° to its shortest bond (to O)", "contact_hyperfine_field_T": null}}}, "ground_state": {"method": "r²SCAN", "program": "dft", "energy_above_hull_meV_per_atom": 87, "magnetic_order": "antiferromagnetic"}, "notes_on_the_results": {"notes": ["At Ru the calculation gives a contact hyperfine field of size 22.5 T.", "By Löwdin's projections, Ru's d orbitals hold 5.98 electrons, and dxy + dx²−y² − (dxz + dyz)/2 − dz² is +0.17, with z along the axis of Vzz. These counts move charge from anions to cations, so they compare only between sites with like neighbours, and to about 0.03 electron. A positive imbalance makes Vzz more positive, but uneven p orbitals, which aren't counted, often outweigh it.", "The remaining notes are on the crystal's structure and ground state.", "Without a U, the gap in r²SCAN of a compound with moments on an open d shell can be several times too narrow.", "The ground state leaves out spin–orbit coupling, which is strong on Ru, and can change or remove the moments, and with them the order and any gap."]}, "run_times": {"this_property": ["r²SCAN single point with electric field gradients (24 atoms, 100 k-points, spin-polarised): 74 s on 16 vCPUs (Intel Xeon).", "r²SCAN single point (24 atoms, 100 k-points, spin-polarised): 1.9 min on 16 vCPUs (Intel Xeon).", "Together these used 51 vCPU-minutes."]}}